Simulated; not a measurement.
{"formula": "ZrAsSe", "space_group": "Immm", "property": "band gap", "method": {"name": "HSE06, without phonons or spin–orbit coupling", "program": "dft", "known_error": "In our tests HSE06 closed several narrow gaps, of up to 0.3 eV, and an optical one of 0.75 eV. A zero can also be false where the real crystal has a lower symmetry."}, "notes": ["The calculation keeps the crystal's symmetry, so it could miss a gap that needs orbitals or charges to order, or atoms to pair."], "values": {"band_gap_eV": 0.0}, "structure": {"cell": {"a": 3.685, "b": 5.233, "c": 12.853}, "sites": [["Zr", "4i", 0, 0, 0.3681], ["As", "4g", 0, 0.2377, 0], ["Se", "4j", 0.5, 0, 0.2106]], "relaxed_in": "r²SCAN", "starting_structure": "a calculated one from the Alexandria database"}, "ground_state": {"method": "r²SCAN", "program": "dft", "energy_above_hull_meV_per_atom": 0, "band_gap_eV": 0.0, "magnetic_order": "none"}, "notes_on_the_results": {"notes": ["The valence and conduction bands overlap, by at least 0.26 eV."]}, "run_times": {"this_property": ["HSE06 single point with band energies (6 atoms, 135 k-points, bands at 12 k-points): 17 s on 16 vCPUs (AMD EPYC)."]}}